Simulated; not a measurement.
{"formula": "YScCr2B8", "space_group": "P2/m", "property": "altermagnetism and spin splitting", "method": {"name": "r²SCAN", "program": "dft", "known_error": "Its classing of a given order agreed with a second analysis for all 137 antiferromagnets in our tests, so it is as sure as the calculated order and structure."}, "notes": ["The remaining notes are on the crystal's structure and ground state.", "r²SCAN puts the magnetic metals Cr, Fe and Co too low in energy beside many of their compounds, so one that has been made can seem unstable, most of all where that element is among its competing phases.", "r²SCAN can give a metal moments that are too large, or that the real one lacks, and can choose the wrong order."], "structure": {"cell": {"a": 5.877, "b": 3.388, "c": 11.352, "beta": 90.31}, "sites": [["Y", "2m", 0.1254, 0, 0.1525], ["Sc", "2m", 0.3753, 0, 0.6496], ["Cr", "2m", 0.1283, 0, 0.4183], ["Cr", "2m", 0.3731, 0, 0.9157], ["B", "2n", 0.0263, 0.5, 0.6905], ["B", "2n", 0.1164, 0.5, 0.5477], ["B", "2n", 0.1375, 0.5, 0.9674], ["B", "2n", 0.2173, 0.5, 0.8123], ["B", "2n", 0.2886, 0.5, 0.3171], ["B", "2n", 0.3662, 0.5, 0.4688], ["B", "2n", 0.3878, 0.5, 0.0473], ["B", "2n", 0.4787, 0.5, 0.1949]], "relaxed_in": "r²SCAN", "starting_structure": "a calculated one from the Open Quantum Materials Database"}, "values": {"is_altermagnet": false, "largest_spin_moment_within_a_sphere_μB": 1.56}, "ground_state": {"method": "r²SCAN", "program": "dft", "energy_above_hull_meV_per_atom": 10, "magnetic_order": "antiferromagnetic"}, "notes_on_the_results": {"notes": ["In the calculated order, spins are opposed in all of the Cr1–Cr1 pairs at 2.40 Å and in all of the Cr2–Cr2 pairs at 2.42 Å. An element's sites are numbered as they come in the structure. The real crystal's pattern can be another.", "It isn't an altermagnet, since an inversion takes one spin's atoms to the other's, which makes the two spins' bands the same at every k-point. None of the orders that were searched is one."]}}